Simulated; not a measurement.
{"formula": "AuICl6", "space_group": "P-1", "property": "effective masses", "method": {"name": "r²SCAN+rVV10 without spin–orbit coupling or phonons, as the bare bands' conductivity masses, averaged over each edge's carriers at 300 K", "program": "The DFT code and BoltzTraP2 26.3.1", "known_error": "We have no test on the edges of a gap that may lie between d levels, whose masses depend strongly on the functional."}, "notes": ["A carrier's mass is the harmonic mean over directions.", "The distance to the next band is the least at one k-point, among the states within 0.1 eV of the edge.", "Spin–orbit coupling on its heavy atoms can change the masses markedly.", "Coordinates of k are in the reciprocal axes of the conventional cell."], "caution": "Some of these results are doubtful; see the notes after them.", "structure": {"cell": {"a": 5.56, "b": 6.288, "c": 7.583, "alpha": 90.09, "beta": 110.85, "gamma": 114.86}, "sites": [["Au", "1a", 0, 0, 0], ["I", "1h", 0.5, 0.5, 0.5], ["Cl", "2i", 0.0687, 0.3394, 0.1714], ["Cl", "2i", 0.1565, 0.3068, 0.6551], ["Cl", "2i", 0.4114, 1.0002, 0.2177]], "relaxed_in": "r²SCAN+rVV10", "starting_structure": "a calculated one from the Alexandria database"}, "values": {"electron_mass_mₑ": 1.5, "electron_masses_by_direction_mₑ": {"at 12° from [111]": 0.79, "at 21° from [1−11]": 1.9, "at 20° from [110]": 6.2}, "electron_density_of_states_mass_mₑ": 1.9, "effective_density_of_conduction_states_at_300_K_per_cm3": 6.6e+19, "conduction_bottom_at": "zone-boundary point k = (0.5, 0, 0)", "distance_to_the_next_conduction_band_eV": 1.04, "hole_mass_mₑ": 2.3, "hole_masses_by_direction_mₑ": {"at 20° from [1−1−1]": 1.4, "at 13° from [11−1]": 2.9, "at 22° from [101]": 3.8}, "hole_density_of_states_mass_mₑ": 2.5, "effective_density_of_valence_states_at_300_K_per_cm3": 1e+20, "valence_top_at": "zone-boundary point k = (−0.5, 0.5, 0.5)", "distance_to_the_next_valence_band_eV": 0.28}, "ground_state": {"method": "r²SCAN+rVV10", "program": "dft", "energy_above_hull_meV_per_atom": 44, "magnetic_order": "none"}, "notes_on_the_results": {"notes": ["The gap of these bands, 0.82 eV, is well under HSE06's with spin–orbit coupling, 1.68, so their edges may be other states than the real ones, or have other shapes.", "The remaining notes are on the crystal's structure and ground state.", "In our tests on compounds of Rh, Ir, Pd, Pt or Au with oxygen or a halogen, so narrow a gap in r²SCAN+rVV10 was typically 45 to 65% narrower than HSE06's, which may itself be too wide."]}, "run_times": {"this_property": ["r²SCAN+rVV10 single point with band energies, 5 runs (8 atoms, 120 k-points): from 10 s (bands at 296 k-points) to 19 s (bands at 320 k-points) on 16 vCPUs (Intel Xeon), summing to 78 s.", "BoltzTraP2, band interpolation and Boltzmann transport (8 atoms, 3 bands, 662 irreducible k-points): 13 s on 4 vCPUs (AMD EPYC).", "Together these used 22 vCPU-minutes."]}}